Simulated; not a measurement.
{"formula": "Rh5PdGa6", "space_group": "Immm", "property": "relaxed structure and formation energy", "method": {"name": "r²SCAN", "program": "dft", "known_error": "On alloys and other crystals with few anions or none in our tests, it missed measured formation enthalpies by 0.05 eV per atom and volumes by 1.5% on average. Its competing phases and elements may have used any of our builds. Put on one zero, their energies agreed within 0.13 meV per atom in nine of ten, but about one magnetic run in fifty ended in another state."}, "notes": ["A learned potential took the relaxation's first steps, and DFT finished it. No distortion of lower symmetry was looked for, except any that an order of spins or orbitals brings, so the crystal may be unstable against one.", "The hull is built from a list of measured and predicted phases of these elements, in the same method. Most of those were relaxed by a learned potential and then loosely by DFT, which in a few left the potential's cell as it was.", "In our tests the cohesive energies of 22 transition metals missed by 0.4 eV per atom on average, and a compound carries its elements' errors in proportion.", "The states at the Fermi level are averaged over about 0.1 eV.", "A label such as Rh1 counts that element's sites, in the structure's order.", "The formation energy is relative to fcc Rh, fcc Pd (ferromagnetic in r²SCAN, unlike the real metal; the moments lower that metal by about 10 meV per Pd atom) and α-Ga.", "Our list of phases has no other structure of this formula, so none was compared."], "values": {"formation_energy_eV_per_atom": -0.678, "energy_above_hull_meV_per_atom": 37, "cohesive_energy_eV_per_atom": 4.71, "band_gap_eV": 0.0, "states_at_fermi_level_per_eV_per_atom": 0.49, "unenhanced_sommerfeld_coefficient_mJ_per_K2_per_mol_of_atoms": 1.16, "density_g_per_cm3": 10.49, "volume_Å3_per_atom": 13.71, "magnetic_order": "none", "dimensions_of_bonding": 3, "is_polar": false, "nearest_neighbours_Å": {"Rh–Ga": 2.58, "Pd–Ga": 2.62}, "neighbours": {"Rh1": "8 Ga (4 at 2.60 and 4 at 2.63 Å), 2 Pd at 2.96 Å and 4 Rh at 3.02 Å", "Rh2": "8 Ga (2 at 2.58, 4 at 2.61 and 2 at 2.62 Å), 4 Rh (2 at 2.96 and 2 at 3.06 Å) and 2 Pd at 3.04 Å", "Rh3": "8 Ga (2 at 2.58, 4 at 2.61 and 2 at 2.63 Å) and 6 Rh (2 at 2.96, 2 at 3.02 and 2 at 3.06 Å)", "Pd": "8 Ga (4 at 2.62 and 4 at 2.64 Å) and 6 Rh (2 at 2.96 and 4 at 3.04 Å)", "Ga1": "6 Rh (2 at 2.58, 2 at 2.60 and 2 at 2.62 Å), 2 Pd at 2.62 Å and 6 Ga (1 at 2.94, 1 at 2.99 and 4 at 3.06 Å)", "Ga2": "7 Rh (1 at 2.58, 4 at 2.61 and 2 at 2.63 Å), 1 Pd at 2.64 Å and 6 Ga at 2.95 to 3.06 Å"}, "lowest_mixture_of_other_formulas": [{"formula": "RhGa", "space_group": "Pm-3m", "share_of_atoms": 0.833, "formation_energy_eV_per_atom": -0.727, "structure_is_from": "the Materials Project"}, {"formula": "PdGa", "space_group": "P2_13", "share_of_atoms": 0.167, "formation_energy_eV_per_atom": -0.656, "structure_is_from": "the Materials Project"}], "energy_above_that_mixture_meV_per_atom": 37}, "structure": {"cell": {"a": 4.298, "b": 5.925, "c": 12.918}, "sites": [["Rh", "2a", 0, 0, 0], ["Rh", "4i", 0, 0, 0.333], ["Rh", "4j", 0.5, 0, 0.164], ["Pd", "2d", 0.5, 0, 0.5], ["Ga", "4h", 0, 0.252, 0.5], ["Ga", "8l", 0, 0.2487, 0.1687]], "relaxed_in": "r²SCAN", "before_relaxation": {"source": "a calculated one from the Alexandria database", "space_group": "Immm", "cell": {"a": 4.345, "b": 5.999, "c": 13.072}, "sites": [["Rh", "2a", 0, 0, 0], ["Rh", "4i", 0, 0, 0.3344], ["Rh", "4j", 0.5, 0, 0.1647], ["Pd", "2d", 0.5, 0, 0.5], ["Ga", "4h", 0, 0.2533, 0.5], ["Ga", "8l", 0, 0.2483, 0.1688]]}}, "notes_on_the_results": {"notes": ["No lower state came from starting with parallel or opposed spins."]}, "run_times": {"relaxation_and_ground_state": ["The learned potential PET-MAD, first guess at the structure, which DFT may not use (12 atoms): 8 s on 4 vCPUs (Intel Xeon).", "r²SCAN single point, 11 runs (12 atoms): from 10 s (192 k-points, light settings) to 41 s (192 k-points, spin-polarised, light settings) on 4 vCPUs, summing to 4.4 min.", "r²SCAN relaxation (12 atoms, 240 k-points, 7 steps): 12 s on 16 vCPUs (Intel Xeon).", "r²SCAN single point with band energies (12 atoms, 243 k-points, bands at 233 k-points): 25 s on 16 vCPUs (AMD EPYC).", "Together these used 28 vCPU-minutes."]}}